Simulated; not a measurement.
{"material": "amorphous SiO₂/largely crystalline HfO₂ with an oxide layer of 75% Dy and 25% Na", "family": "dipole layers between amorphous silica and largely crystalline hafnia", "design": {"dopant": "Na", "codopant": "Dy", "share": 75}, "added_cations_1e14_per_cm2": {"Dy": 5.44, "Na": 1.81}, "method": "Learned potentials made this structure. NEP89 quenched the two films, and PET-MAD relaxed them, and then, with every mass set to 25 u, melted the middle of the stack at 5000 K, held it at 3200 K for 4.5 ps, cooled it to 1400 K in 9 ps and then to 100 K, and relaxed it. r²SCAN in our DFT code at 500 eV (PAW, Γ point, dipole correction) then relaxed it for up to 12 steps, towards 0.12 eV/Å. Atoms tagged 0 stayed where the potentials put them, and those tagged 2 moved as one body. The undoped stacks' and crystalline oxides' values were calculated beforehand in our DFT code, with the same PAW files. A threshold shift is the vacuum step of a blank, which is the same stack with a layer of HfO₂, less this stack's. The learned potential is poor for open 4f shells, so it melted Y in place of Dy, and only the DFT relaxation tells the two apart. There Dy is trivalent, with its 4f electrons held in the core, so their levels are left out of the gap.", "check_against_measurements": "This method missed its check: for six elements, differences between mean shifts were 0.32 V off, where 0.25 was allowed and predicting no change gives 0.44. That supports a large change's direction, and not its size. The other quantities are unchecked. Measured with Dy alone, in other stacks: about −0.25 V from a 1 nm cap, of which an unknown share reached the interface (Van Elshocht et al., Journal of Vacuum Science and Technology B 27, 209, 2009). No measured shift was compared for Na.", "limits": "There is no silicon channel, gate metal or fixed charge, and the layer was put at the interface by hand. The potentials have no explicit long-range electrostatics. PET-MAD's energies favour large dipoles more than r²SCAN's do, so it probably exaggerates differences between layers. The slab's free faces can set its gap. The melt's height is fixed by an assumed volume for each oxide, which the added thickness mostly repeats.", "note": "This is one small glass. Its step scatters from glass to glass by 0.6 to 1.2 V, depending on the layer, so only the mean of many is a prediction. A state's shares are as our DFT code divides it among the atoms, and another division would give other shares.", "caution": "Some of these results are doubtful; see the notes after them.", "zero_of_the_shifts": "The blank only adds HfO₂ to HfO₂, which should shift nothing, yet its vacuum step lies 0.26 ± 0.05 V from that of the stack with no layer, for an unknown cause. So the zero of these shifts is unsure by about that much, and those from the blank were mostly more negative than the measured ones.", "threshold_shift_of_all_cells_V": {"mean": -0.84, "standard_error": 0.089, "cells": 127, "mean_from_the_stack_with_no_layer": -0.579}, "r2SCAN": {"vacuum_step_hafnia_less_silica_eV": -1.938, "slab_gap_eV": 3.469, "highest_filled_state_shares": {"O": 0.93, "Si": 0.01, "Hf": 0.0, "Dy": 0.05, "Na": 0.0}, "lowest_empty_state_shares": {"O": 0.4, "Si": 0.0, "Hf": 0.6, "Dy": 0.0, "Na": 0.0}, "threshold_shift_V": 0.278, "largest_force_left_eV_per_angstrom": 0.356, "dopants": {"Dy": {"effective_coordination_number": 5.12, "oxygen_bond_angstrom": 2.269, "share_of_its_oxygens_on_Si": 0.61, "share_of_its_oxygens_on_Hf": 0.43}, "Na": {"effective_coordination_number": 4.29, "oxygen_bond_angstrom": 2.357, "share_of_its_oxygens_on_Si": 0.5, "share_of_its_oxygens_on_Hf": 0.6}}, "Si_O_Si_bridges": 41, "oxygens_on_one_Si": 14, "O_O_bonds": 0}, "structure_from_the_learned_potentials": {"cell_angstrom": [10.5, 10.5, 29.0], "elements": "O O O O O O Si O O O O Si O Si O O O O O O Si Si O O O Si O O Si Si O O Si O O O Si Si O O O Si O Si O Si O O O O O Si Si Si O O Si Si O Si O Si O Si O O O Si O O O Si O Hf Hf O O Hf O Hf Hf O O Hf O O Hf O O O O O Hf Hf Hf O O O O O O Hf O Hf O O O Hf O Hf O Hf Hf Hf O O Hf O O O O O O Hf O O O O O O O O Hf O O O Hf Hf O O Hf Hf O O Dy O O Dy O Dy O Dy O O O O O Dy Dy Na O Na", "tags": "011100101001001010101011100101000010110010110100011001110010010011011101122211221122222221111111222122221222111221111121211112221121122121222111111111111111111111", "positions_angstrom": [[5.513, 0.102, 5.796], [9.76, 0.485, 10.002], [2.683, 6.168, 13.129], [6.487, 6.931, 10.342], [1.048, 9.253, 6.56], [4.401, 6.578, 8.684], [4.309, 3.894, 9.903], [0.268, 1.223, 5.755], [5.464, 6.491, 14.016], [9.171, 1.807, 7.741], [7.974, 6.078, 5.627], [5.263, 3.006, 12.676], [6.774, 4.021, 6.605], [9.333, 6.546, 8.368], [8.152, 0.552, 11.992], [2.059, 8.61, 8.873], [8.181, 8.914, 10.389], [5.366, 3.629, 8.687], [9.189, 6.556, 9.965], [2.837, 3.448, 9.246], [5.235, 7.612, 9.607], [8.251, 4.642, 6.405], [3.93, 5.273, 10.772], [8.224, 7.039, 12.345], [5.934, 1.504, 12.805], [6.03, 10.327, 8.81], [4.247, 4.987, 6.642], [6.144, 0.237, 10.374], [10.263, 1.562, 8.893], [2.495, 8.407, 10.416], [8.074, 7.434, 7.814], [4.642, 2.486, 6.388], [9.298, 1.867, 6.121], [9.106, 3.44, 5.683], [10.013, 9.267, 12.201], [2.879, 0.58, 6.295], [7.822, 1.199, 16.332], [2.568, 5.647, 11.598], [4.71, 0.629, 8.269], [7.489, 8.835, 5.7], [3.466, 0.068, 13.317], [4.408, 0.924, 6.679], [1.813, 6.999, 10.949], [2.217, 0.491, 12.371], [7.22, 0.104, 7.756], [6.302, 5.155, 14.482], [5.75, 8.758, 8.573], [9.016, 5.047, 7.794], [2.831, 7.26, 6.739], [2.26, 1.698, 11.23], [2.033, 9.557, 11.46], [1.318, 0.357, 6.675], [1.547, 7.996, 7.466], [1.754, 3.03, 10.433], [1.553, 5.939, 15.729], [1.619, 4.326, 11.43], [7.268, 7.373, 6.38], [4.265, 6.544, 7.062], [3.942, 3.222, 13.538], [5.257, 3.793, 7.074], [1.049, 0.831, 8.212], [6.509, 0.221, 11.977], [5.643, 7.14, 6.42], [7.098, 10.354, 6.144], [4.999, 3.036, 11.075], [4.117, 8.251, 10.632], [0.276, 7.023, 7.748], [9.127, 10.01, 11.12], [6.176, 9.346, 12.752], [0.299, 2.838, 9.73], [8.124, 0.929, 5.483], [8.006, 7.334, 10.813], [4.254, 2.357, 18.525], [0.428, 1.846, 23.086], [0.429, 7.101, 23.085], [5.681, 2.999, 23.508], [9.118, 9.72, 19.79], [2.335, 3.361, 18.002], [9.182, 8.251, 23.509], [9.18, 9.686, 21.981], [0.508, 0.237, 19.313], [9.499, 1.68, 19.389], [2.174, 8.249, 23.511], [7.428, 7.102, 23.09], [7.428, 0.597, 21.5], [3.928, 0.597, 21.498], [2.179, 4.435, 21.988], [5.679, 8.25, 23.517], [9.179, 5.808, 23.458], [5.655, 4.755, 19.768], [7.318, 7.706, 17.667], [9.078, 7.116, 19.572], [1.781, 7.636, 16.67], [9.137, 8.459, 18.071], [7.195, 6.181, 19.3], [6.407, 4.049, 13.254], [7.432, 3.323, 21.693], [3.929, 5.848, 21.503], [0.432, 5.84, 21.505], [5.364, 7.254, 19.127], [0.43, 3.314, 21.696], [3.928, 7.099, 23.089], [5.676, 0.559, 23.455], [2.178, 9.684, 21.98], [6.352, 1.922, 16.462], [0.429, 8.564, 21.686], [2.181, 5.807, 23.459], [5.68, 4.44, 21.984], [0.414, 9.498, 17.707], [3.834, 0.527, 19.262], [2.092, 8.614, 14.899], [5.678, 9.687, 21.986], [9.182, 4.437, 21.987], [0.346, 5.884, 19.278], [7.084, 2.475, 18.904], [9.181, 4.654, 19.922], [5.293, 8.453, 17.292], [2.095, 6.976, 18.789], [2.177, 2.996, 23.516], [5.76, 8.934, 15.42], [3.929, 3.322, 21.699], [3.885, 4.745, 17.765], [5.732, 10.248, 19.769], [3.812, 5.976, 19.352], [1.857, 1.555, 18.704], [9.178, 0.556, 23.453], [3.93, 8.57, 21.7], [0.428, 0.59, 21.502], [2.432, 3.023, 16.117], [7.491, 4.791, 17.84], [7.428, 5.849, 21.505], [0.313, 4.259, 17.918], [5.727, 3.546, 17.654], [9.179, 2.998, 23.513], [5.677, 5.808, 23.458], [9.754, 7.477, 14.759], [7.429, 1.853, 23.082], [8.973, 3.319, 18.416], [7.428, 8.571, 21.699], [2.177, 0.554, 23.452], [3.928, 1.849, 23.084], [7.54, 0.646, 19.427], [2.239, 9.854, 19.921], [10.026, 3.739, 14.212], [9.528, 1.821, 13.658], [7.918, 10.471, 17.501], [7.716, 5.734, 14.977], [7.618, 7.897, 14.178], [0.945, 0.851, 13.314], [4.269, 8.424, 13.892], [8.941, 2.37, 16.628], [3.28, 4.71, 14.997], [4.083, 9.985, 17.628], [2.14, 4.618, 19.841], [5.472, 4.46, 15.735], [8.185, 0.579, 14.902], [10.35, 6.918, 17.468], [0.703, 7.884, 13.299], [9.842, 5.321, 15.566], [5.206, 0.856, 14.838], [3.811, 7.334, 16.665], [2.07, 0.761, 15.337]]}, "structure_after_r2SCAN": {"cell_angstrom": [10.5, 10.5, 29.0], "elements": "O O O O O O Si O O O O Si O Si O O O O O O Si Si O O O Si O O Si Si O O Si O O O Si Si O O O Si O Si O Si O O O O O Si Si Si O O Si Si O Si O Si O Si O O O Si O O O Si O Hf Hf O O Hf O Hf Hf O O Hf O O Hf O O O O O Hf Hf Hf O O O O O O Hf O Hf O O O Hf O Hf O Hf Hf Hf O O Hf O O O O O O Hf O O O O O O O O Hf O O O Hf Hf O O Hf Hf O O Dy O O Dy O Dy O Dy O O O O O Dy Dy Na O Na", "tags": "011100101001001010101011100101000010110010110100011001110010010011011101122211221122222221111111222122221222111221111121211112221121122121222111111111111111111111", "positions_angstrom": [[5.513, 0.102, 5.796], [9.767, 0.506, 9.992], [2.922, 6.144, 12.972], [6.503, 6.996, 10.446], [1.048, 9.253, 6.56], [4.401, 6.578, 8.684], [4.313, 3.807, 9.88], [0.268, 1.223, 5.755], [5.548, 6.513, 13.714], [9.171, 1.807, 7.741], [7.974, 6.078, 5.627], [5.213, 2.897, 12.558], [6.774, 4.021, 6.605], [9.333, 6.546, 8.368], [8.014, 0.663, 11.838], [2.059, 8.61, 8.873], [8.224, 8.938, 10.318], [5.366, 3.629, 8.687], [9.175, 6.553, 9.967], [2.837, 3.448, 9.246], [5.242, 7.611, 9.625], [8.251, 4.642, 6.405], [4.033, 5.188, 10.736], [8.507, 7.272, 12.381], [5.83, 1.407, 12.831], [6.03, 10.327, 8.81], [4.247, 4.987, 6.642], [6.07, 0.222, 10.355], [10.263, 1.562, 8.893], [2.428, 8.285, 10.393], [8.074, 7.434, 7.814], [4.642, 2.486, 6.388], [9.298, 1.867, 6.121], [9.106, 3.44, 5.683], [9.865, 9.586, 12.296], [2.879, 0.58, 6.295], [7.436, 0.749, 15.761], [2.642, 5.568, 11.506], [4.71, 0.629, 8.269], [7.489, 8.835, 5.7], [3.481, -0.099, 13.015], [4.408, 0.924, 6.679], [1.837, 6.811, 10.766], [2.14, 0.356, 12.269], [7.22, 0.104, 7.756], [6.294, 5.131, 14.168], [5.75, 8.758, 8.573], [9.016, 5.047, 7.794], [2.831, 7.26, 6.739], [2.143, 1.548, 11.116], [1.832, 9.355, 11.453], [1.318, 0.357, 6.675], [1.547, 7.996, 7.466], [1.749, 2.971, 10.41], [1.253, 5.898, 15.102], [1.711, 4.225, 11.468], [7.268, 7.373, 6.38], [4.265, 6.544, 7.062], [3.89, 3.109, 13.403], [5.257, 3.793, 7.074], [1.049, 0.831, 8.212], [6.418, 0.187, 11.948], [5.643, 7.14, 6.42], [7.098, 10.354, 6.144], [4.91, 2.812, 10.976], [4.069, 8.198, 10.663], [0.276, 7.023, 7.748], [9.02, 10.112, 11.071], [6.107, 9.23, 12.549], [0.296, 2.861, 9.693], [8.124, 0.929, 5.483], [8.061, 7.386, 10.839], [3.949, 2.026, 17.95], [0.132, 1.39, 22.461], [0.132, 6.644, 22.459], [5.385, 2.543, 22.882], [8.841, 9.288, 19.129], [2.049, 2.975, 17.457], [8.886, 7.794, 22.884], [8.883, 9.23, 21.355], [0.198, -0.184, 18.745], [9.203, 1.252, 18.768], [1.877, 7.792, 22.885], [7.132, 6.646, 22.464], [7.132, 0.14, 20.874], [3.632, 0.14, 20.872], [1.882, 3.979, 21.362], [5.383, 7.794, 22.892], [8.883, 5.352, 22.832], [5.379, 4.334, 19.081], [6.991, 7.355, 17.092], [8.794, 6.677, 18.89], [1.566, 7.432, 16.371], [8.919, 8.007, 17.229], [6.955, 5.819, 18.701], [6.334, 4.02, 12.956], [7.136, 2.866, 21.068], [3.632, 5.392, 20.877], [0.135, 5.383, 20.88], [5.177, 6.897, 18.784], [0.134, 2.857, 21.07], [3.632, 6.642, 22.464], [5.379, 0.102, 22.829], [1.881, 9.227, 21.354], [6.087, 1.647, 15.918], [0.132, 8.107, 21.061], [1.885, 5.35, 22.834], [5.384, 3.983, 21.358], [0.263, 9.077, 17.158], [3.474, 0.211, 18.678], [1.907, 8.469, 14.647], [5.382, 9.231, 21.36], [8.886, 3.981, 21.361], [0.051, 5.451, 18.732], [6.822, 2.061, 18.329], [8.936, 4.153, 19.33], [5.038, 8.3, 17.07], [1.735, 6.659, 18.509], [1.88, 2.539, 22.89], [5.316, 8.744, 15.182], [3.633, 2.865, 21.073], [3.544, 4.402, 17.138], [5.408, 9.751, 18.979], [3.529, 5.709, 18.674], [1.542, 1.112, 18.012], [8.881, 0.1, 22.828], [3.633, 8.114, 21.075], [0.132, 0.133, 20.876], [2.102, 2.805, 15.567], [7.321, 4.388, 17.261], [7.131, 5.393, 20.88], [-0.003, 3.85, 17.263], [5.475, 3.257, 17.157], [8.883, 2.542, 22.887], [5.38, 5.352, 22.832], [9.34, 7.921, 15.091], [7.133, 1.396, 22.457], [8.693, 2.891, 17.772], [7.132, 8.114, 21.073], [1.881, 0.097, 22.826], [3.631, 1.392, 22.458], [7.291, 0.225, 18.82], [1.941, 9.472, 19.336], [9.78, 3.411, 13.803], [9.474, 1.404, 13.614], [7.505, 10.041, 16.924], [7.74, 5.652, 14.633], [7.275, 8.022, 14.156], [1.026, 0.746, 13.357], [4.061, 8.26, 13.386], [8.706, 1.799, 15.985], [3.128, 4.585, 14.751], [3.552, 9.707, 17.038], [1.853, 4.196, 19.221], [5.392, 4.442, 15.384], [7.788, -0.033, 14.423], [10.229, 6.476, 16.983], [0.183, 7.947, 13.328], [9.739, 4.929, 15.17], [4.524, 0.87, 14.64], [3.552, 6.974, 16.724], [1.855, 0.231, 15.408]]}, "notes_on_the_results": {"known_limit": "Where our DFT code holds a lanthanide's 4f shell in the core, it uses pslibrary's PAW files with an added f projector. That projector was set by agreement with VASP, so a repeat in VASP isn't wholly independent. "}, "run_times": ["melt and quench of 2 cells with the learned potential PET-MAD, 64 runs (162 atoms): 2,286 to 7,151 s each on 4 vCPUs (AMD EPYC, Intel Xeon).", "r²SCAN relaxation in our DFT code, 127 runs (162 atoms): 120 to 1,140 s each on 16 vCPUs (AMD EPYC, Intel Xeon).", "HSE06 single point in our DFT code, 4 runs (162 atoms): 818 to 1,476 s each on 16 vCPUs (Intel Xeon)."]}